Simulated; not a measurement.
{"material": "amorphous Si₀.₇Al₀.₃O₁.₅₉N₀.₁₈ on 4H-SiC", "family": "amorphous insulators on GaN and silicon carbide", "design": {"channel": "4H-SiC", "host": "Si", "guest": "Al", "share": 0.3, "nitrogen": 0.1}, "what": "one cell of amorphous Si₀.₇Al₀.₃O₁.₅₉N₀.₁₈", "formula": "Al13N7O69Si30", "method": "Quenched from the melt with the learned potential PET-MAD, which also gave the vibrations, and relaxed with its cell in r²SCAN (our DFT code). The gap with vibrations is from one snapshot, so its difference from the gap at rest is noisy. A gap is at Γ. It passes over one filled level for every 20 anions, and up to as many empty ones that are spread over fewer than ten atoms. The optical permittivity is from r²SCAN in VASP.", "check_against_measurements": {"summary": "Barriers for holes were compared with 18 photoemission values from three groups, mostly of simple oxides on GaN. A change of insulator within one group's values was 0.63 eV off, against 1.03 eV for predicting no change, but among the metal oxides alone it was hardly better than predicting no change. Barriers for electrons failed the same check (1.6 eV off, no better than no change), and oxynitrides, the interface's own dipole and the other properties are unchecked.", "properties": {"barrier for holes": {"bar": "missed, with an error in a change of 0.63 eV, where 0.5 was allowed and predicting no change gives 1.03", "least_change_taken_as_resolved": "0.65 eV"}}, "failed": {"barrier for electrons": "an error in a change of 1.63 eV, against a bar of 0.50 and 1.60 for predicting no change"}}, "known_limit": "Against 12 measured cases on GaN and SiC, ten of this method's conduction edges were within about 0.8 eV, as often high as low. MgO's was about 3 eV too low, and that of an oxide of Al and Ti 1.5 eV too high. So a change in the barrier for electrons between insulators was no better than predicting none.", "caveats": ["By our own rule, a cell is partly crystallised if its cations' strongest Bragg peak is over half a perfect crystal's. Glassy ones have 0.15 to 0.4 of it, and some lie between.", "The hybrid's gaps of these glasses can miss those of real films by about 2 eV either way. Silica's is 9.9 eV against a measured 8.9 (Afanas'ev and Stesmans, 2000), and MgO's barriers on GaN are 2.3 eV for holes and 0.1 for electrons, against a measured 1.2 and 2.8 (Supardan and colleagues, 2019)."], "quench_ps": 13.8, "partly_crystallised": false, "density_g_cm3": 2.419, "optical_permittivity_zz": 2.354, "gap_ev": {"r2scan": 4.989, "hse06": 6.075, "dielectric_dependent_pbe0": 8.585, "dielectric_dependent_pbe0_with_vibrations": 8.28}, "cations": {"Al": {"anions_around": 4.385, "median_bond_angstrom": 1.798}, "Si": {"anions_around": 4.0, "median_bond_angstrom": 1.623}}, "largest_force_left_ev_angstrom": 0.054, "structure_from_learned_potential": {"lattice_angstrom": [[11.754, 0.0, 0.0], [0.0, 11.754, 0.0], [0.0, 0.0, 11.754]], "sites_fractional": [["O", 0.3751, 0.4733, 0.2264], ["O", 0.3253, 0.024, 0.5596], ["O", 0.2293, 0.3798, 0.3787], ["O", 0.7485, 0.4553, 0.9048], ["Al", 0.352, 0.6115, 0.269], ["O", 0.3581, 0.2311, 0.8919], ["Si", 0.2662, 0.4869, 0.6999], ["O", 0.6642, 0.0552, 0.224], ["Al", 0.6547, 0.1424, 0.102], ["N", 0.2138, 0.8534, 0.6492], ["O", 0.2522, 0.6729, 0.3495], ["O", 0.5681, 0.564, 0.8288], ["Si", 0.6563, 0.461, 0.8066], ["O", 0.9194, 0.6075, 0.8609], ["Si", 0.6361, 0.8072, 0.692], ["O", 0.3454, 0.9265, 0.8345], ["Si", 0.5539, 0.2458, 0.4934], ["Al", 0.1005, 0.9383, 0.5627], ["Al", 0.4, 0.0176, 0.1334], ["Al", 0.2175, 0.9637, 0.7745], ["Si", 0.5601, 0.0442, 0.3158], ["O", 0.0642, 0.6872, 0.4724], ["Si", 0.0035, 0.182, 0.5041], ["Si", 0.1092, 0.3583, 0.3128], ["O", 0.9993, 0.8287, 0.0422], ["Si", 0.3549, 0.7722, 0.055], ["Si", 0.3852, 0.1934, 0.0195], ["O", 0.1271, 0.307, 0.1846], ["Al", 0.8779, 0.7292, 0.7921], ["O", 0.5879, 0.3393, 0.7995], ["O", 0.9179, 0.3371, 0.8162], ["Si", 0.5765, 0.0439, 0.9318], ["O", 0.628, 0.4772, 0.2512], ["O", 0.8837, 0.8941, 0.8234], ["O", 0.4492, 0.3219, 0.4431], ["O", 0.4338, 0.0595, 0.2709], ["Si", 0.7148, 0.6841, 0.4803], ["Al", 0.1416, 0.7223, 0.716], ["N", 0.5068, 0.1091, 0.0417], ["O", 0.0592, 0.9821, 0.7037], ["O", 0.4838, 0.643, 0.3466], ["O", 0.1762, 0.5873, 0.6826], ["Si", 0.9545, 0.7803, 0.1664], ["Si", 0.9885, 0.9847, 0.8188], ["N", 0.6815, 0.7131, 0.3423], ["O", 0.5344, 0.2066, 0.6245], ["O", 0.8001, 0.3387, 0.3131], ["N", 0.0208, 0.2903, 0.4126], ["O", 0.2268, 0.8294, 0.0412], ["O", 0.5774, 0.9046, 0.3384], ["O", 0.5062, 0.7863, 0.7326], ["Si", 0.321, 0.3598, 0.4816], ["Si", 0.4428, 0.582, 0.8885], ["O", 0.6668, 0.324, 0.5047], ["O", 0.1195, 0.0994, 0.5344], ["O", 0.1909, 0.89, 0.4413], ["O", 0.8157, 0.4717, 0.141], ["O", 0.4028, 0.3046, 0.0976], ["N", 0.4115, 0.7229, 0.9267], ["O", 0.9551, 0.6418, 0.1471], ["Si", 0.8643, 0.9795, 0.4927], ["Si", 0.3652, 0.4369, 0.0961], ["O", 0.0448, 0.8088, 0.2641], ["N", 0.6595, 0.5505, 0.4745], ["Si", 0.6111, 0.5811, 0.3378], ["O", 0.7065, 0.0704, 0.9736], ["Al", 0.7788, 0.0141, 0.7527], ["O", 0.211, 0.3697, 0.7443], ["O", 0.2261, 0.1223, 0.7365], ["O", 0.5503, 0.9111, 0.9132], ["O", 0.746, 0.1858, 0.7353], ["O", 0.3465, 0.6679, 0.1361], ["O", 0.1012, 0.9684, 0.9033], ["O", 0.6277, 0.7717, 0.5499], ["O", 0.8584, 0.436, 0.501], ["O", 0.8296, 0.8321, 0.1881], ["Si", 0.3002, 0.8862, 0.5334], ["Si", 0.9471, 0.5076, 0.1597], ["Si", 0.9102, 0.3848, 0.3827], ["Si", 0.114, 0.836, 0.9697], ["O", 0.5538, 0.1133, 0.8152], ["O", 0.0044, 0.4406, 0.0431], ["Al", 0.5253, 0.7838, 0.4129], ["Si", 0.1266, 0.359, 0.0534], ["O", 0.4412, 0.5027, 0.0009], ["Al", 0.7255, 0.8593, 0.2882], ["O", 0.3249, 0.4611, 0.5734], ["Al", 0.2264, 0.2578, 0.8365], ["O", 0.95, 0.2217, 0.6259], ["O", 0.6816, 0.284, 0.1324], ["O", 0.4247, 0.8761, 0.1098], ["Al", 0.1406, 0.7594, 0.3644], ["Si", 0.6021, 0.2168, 0.7434], ["O", 0.719, 0.4661, 0.6791], ["Si", 0.9651, 0.7392, 0.5418], ["O", 0.1279, 0.2709, 0.95], ["N", 0.9992, 0.4588, 0.2887], ["O", 0.78, 0.9198, 0.4108], ["O", 0.9286, 0.0877, 0.4377], ["O", 0.5811, 0.1321, 0.4209], ["O", 0.1211, 0.7613, 0.8567], ["O", 0.8378, 0.0132, 0.6186], ["Si", 0.8855, 0.2266, 0.7485], ["O", 0.2947, 0.1028, 0.0725], ["O", 0.2769, 0.2485, 0.5502], ["O", 0.7397, 0.7306, 0.7376], ["Si", 0.4503, 0.839, 0.8488], ["O", 0.4095, 0.8245, 0.4908], ["Si", 0.7245, 0.4422, 0.5436], ["Al", 0.8945, 0.467, 0.8937], ["O", 0.6608, 0.9381, 0.7165], ["O", 0.9123, 0.1028, 0.8195], ["O", 0.9697, 0.8805, 0.5117], ["Si", 0.7267, 0.3878, 0.2051], ["O", 0.9877, 0.7358, 0.6784], ["O", 0.8415, 0.6914, 0.5226], ["O", 0.3578, 0.534, 0.7915], ["O", 0.2325, 0.446, 0.0485], ["Si", 0.2463, 0.1292, 0.5979]]}, "structure_after_r2scan": {"lattice_angstrom": [[12.207, 0.38, 0.24], [0.38, 11.856, -0.352], [0.24, -0.352, 11.386]], "sites_fractional": [["O", 0.3845, 0.4898, 0.2375], ["O", 0.2558, 0.9992, 0.6102], ["O", 0.2094, 0.3785, 0.4162], ["O", 0.7143, 0.4912, 0.9032], ["Al", 0.3761, 0.6304, 0.2752], ["O", 0.359, 0.2328, 0.8947], ["Si", 0.2519, 0.4797, 0.7251], ["O", 0.6766, 0.0634, 0.2037], ["Al", 0.6634, 0.1416, 0.0786], ["N", 0.2186, 0.7935, 0.6111], ["O", 0.2783, 0.685, 0.3882], ["O", 0.5311, 0.564, 0.8145], ["Si", 0.6284, 0.4666, 0.8057], ["O", 0.9026, 0.6048, 0.86], ["Si", 0.6434, 0.8086, 0.6946], ["O", 0.3437, 0.9153, 0.8144], ["Si", 0.5485, 0.2575, 0.484], ["Al", 0.1249, 0.9386, 0.5508], ["Al", 0.4116, 0.0407, 0.1382], ["Al", 0.2308, 0.9028, 0.7337], ["Si", 0.5814, 0.0553, 0.3065], ["O", 0.0671, 0.6828, 0.4436], ["Si", 0.9873, 0.1803, 0.511], ["Si", 0.1009, 0.3567, 0.3404], ["O", 0.0111, 0.7692, 0.0169], ["Si", 0.3361, 0.7951, 0.0681], ["Si", 0.4054, 0.2096, 0.0202], ["O", 0.1439, 0.3059, 0.2123], ["Al", 0.8765, 0.7259, 0.786], ["O", 0.582, 0.3421, 0.8237], ["O", 0.8867, 0.3364, 0.8438], ["Si", 0.5735, 0.0388, 0.9063], ["O", 0.6616, 0.4905, 0.2198], ["O", 0.8876, 0.8892, 0.82], ["O", 0.428, 0.2992, 0.4419], ["O", 0.4575, 0.0738, 0.2754], ["Si", 0.7321, 0.6963, 0.4689], ["Al", 0.1367, 0.7018, 0.6992], ["N", 0.5199, 0.1129, 0.0316], ["O", 0.0788, 0.9567, 0.7131], ["O", 0.5103, 0.6606, 0.3226], ["O", 0.1534, 0.561, 0.6838], ["Si", 0.9592, 0.7626, 0.1511], ["Si", 0.9886, 0.9784, 0.8221], ["N", 0.6994, 0.7222, 0.3276], ["O", 0.552, 0.236, 0.6218], ["O", 0.8084, 0.3363, 0.2893], ["N", 0.0076, 0.2826, 0.4184], ["O", 0.2127, 0.846, 0.0422], ["O", 0.6031, 0.9181, 0.3308], ["O", 0.5201, 0.7791, 0.734], ["Si", 0.3072, 0.3376, 0.5024], ["Si", 0.4201, 0.5937, 0.8957], ["O", 0.6292, 0.3576, 0.4633], ["O", 0.0994, 0.1008, 0.5391], ["O", 0.1972, 0.8779, 0.4143], ["O", 0.8508, 0.4448, 0.102], ["O", 0.4514, 0.3204, 0.0886], ["N", 0.4046, 0.7352, 0.9396], ["O", 0.9257, 0.6342, 0.1718], ["Si", 0.8719, 0.9763, 0.5012], ["Si", 0.3823, 0.4402, 0.1039], ["O", 0.0579, 0.79, 0.2354], ["N", 0.6762, 0.5681, 0.4587], ["Si", 0.6364, 0.5944, 0.3168], ["O", 0.7068, 0.0526, 0.9335], ["Al", 0.7792, 0.0065, 0.7802], ["O", 0.2061, 0.3777, 0.7879], ["O", 0.175, 0.1559, 0.7587], ["O", 0.5301, 0.9152, 0.9161], ["O", 0.7407, 0.1911, 0.7468], ["O", 0.319, 0.7061, 0.1667], ["O", 0.0561, 0.9655, 0.9396], ["O", 0.6407, 0.7888, 0.5435], ["O", 0.8322, 0.4131, 0.5044], ["O", 0.8481, 0.8428, 0.1723], ["Si", 0.2937, 0.7967, 0.4829], ["Si", 0.9577, 0.5015, 0.1711], ["Si", 0.8993, 0.3738, 0.3821], ["Si", 0.1093, 0.8382, 0.9636], ["O", 0.5483, 0.1182, 0.7986], ["O", 0.0568, 0.4629, 0.0795], ["Al", 0.5476, 0.8026, 0.4036], ["Si", 0.1486, 0.3562, 0.0823], ["O", 0.4318, 0.5259, 0.0135], ["Al", 0.7471, 0.8616, 0.2827], ["O", 0.325, 0.434, 0.6041], ["Al", 0.2219, 0.2561, 0.8598], ["O", 0.9335, 0.227, 0.6378], ["O", 0.7051, 0.2794, 0.0989], ["O", 0.4002, 0.8986, 0.1195], ["Al", 0.1443, 0.7526, 0.3406], ["Si", 0.6041, 0.2245, 0.7471], ["O", 0.6823, 0.4596, 0.6704], ["Si", 0.9749, 0.7434, 0.5286], ["O", 0.1317, 0.2632, 0.9816], ["N", 0.988, 0.455, 0.3083], ["O", 0.8, 0.9125, 0.4116], ["O", 0.9153, 0.0882, 0.4454], ["O", 0.6017, 0.1415, 0.4176], ["O", 0.1516, 0.7876, 0.8311], ["O", 0.8326, 0.0021, 0.6326], ["Si", 0.8707, 0.2246, 0.7649], ["O", 0.318, 0.1442, 0.0972], ["O", 0.2697, 0.2222, 0.5575], ["O", 0.7464, 0.7265, 0.726], ["Si", 0.4465, 0.8355, 0.8486], ["O", 0.4178, 0.8301, 0.4703], ["Si", 0.7016, 0.4481, 0.5298], ["Al", 0.8543, 0.4779, 0.8993], ["O", 0.664, 0.9348, 0.7399], ["O", 0.9098, 0.0987, 0.822], ["O", 0.9869, 0.8839, 0.5114], ["Si", 0.7505, 0.3827, 0.1733], ["O", 0.9896, 0.726, 0.6693], ["O", 0.8551, 0.7037, 0.5052], ["O", 0.3227, 0.5578, 0.8127], ["O", 0.2596, 0.4205, 0.0648], ["Si", 0.2084, 0.1304, 0.6249]]}, "run_times": ["r²SCAN and HSE06 on the channel's crystal in our DFT code (8 atoms): 8 s on 16 vCPUs (Intel Xeon).", "melt, quench and vibrations of the glass with PET-MAD, 6 runs (119 atoms): 1,341 to 2,160 s each on 4 vCPUs (AMD EPYC, Intel Xeon).", "r²SCAN relaxation of the glass in our DFT code, 6 runs (119 atoms): 107 to 405 s each on 16 vCPUs (AMD EPYC, Intel Xeon).", "levels of the glass in our DFT code, once with HSE06 and twice with dielectric-dependent PBE0, 6 runs (119 atoms): 224 to 442 s each on 16 vCPUs (AMD EPYC, Intel Xeon).", "melt and quench of the insulator on the channel with PET-MAD, 10 runs (290 atoms): 840 to 3,202 s each on 16 vCPUs (AMD EPYC, Intel Xeon).", "r²SCAN relaxation of the stack in our DFT code, 10 runs (386 atoms): 138 to 416 s each on 16 vCPUs (AMD EPYC, Intel Xeon)."]}